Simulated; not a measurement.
{"formula": "Tl2CdGeTe4", "space_group": "I-42m", "property": "Seebeck coefficient against doping and temperature", "of": {"carriers": "electrons"}, "method": {"name": "Boltzmann equation at a constant relaxation time, on r²SCAN's bands with spin–orbit coupling and without rVV10", "program": "The DFT code and BoltzTraP2 26.3.1", "known_error": "In our tests on 18 doped crystals with gaps under 1 eV in r²SCAN, it missed 76 measured coefficients by 24 μV/K in the median, and nine in ten by under 100."}, "notes": ["BoltzTraP2 interpolated the bands from 184 k-points that symmetry leaves distinct, and misses further points near the edges by about 1 meV.", "Each mass is that of one parabolic band with as many electrons and the same conductivity or Seebeck coefficient. Those are of the electrons alone, and count the undoped crystal's own among them.", "The values without an axis are for grains of all orientations side by side.", "While one sign of carrier conducts, the coefficient depends on how the relaxation time changes with energy, and not on its length. The second set of values has scattering in proportion to the density of states, which in doped crystals missed measurements by more, nearly always falling short, and sometimes had the wrong sign.", "The highest power factor is sought among the dopings of 10¹⁷ to 10²¹ per cm³ that give the coefficient the carriers' own sign, and leave the Fermi level within 0.5 eV of the gap.", "Doping only moves the Fermi level in the static crystal's bands, which is crude at 10²¹ per cm³. Phonon drag and polarons are left out, and whether the crystal can be so doped or so heated isn't calculated."], "caution": "Some of these results are doubtful; see the notes after them.", "values": {"net_doping_per_cm3": [1e+18, 1e+19, 1e+20, 1e+21], "seebeck_coefficient_microvolt_per_K": {"300 K": [-472, -279, -120, -35], "600 K": [-321, -378, -202, -65], "900 K": [-140, -270, -250, -90]}, "seebeck_coefficient_with_scattering_by_density_of_states_microvolt_per_K": {"300 K": [-399, -209, -54, -15], "600 K": [-146, -294, -127, -27], "900 K": [18, -119, -174, -45]}, "seebeck_coefficient_by_axis_microvolt_per_K": {"a": {"300 K": [-472, -279, -120, -36], "600 K": [-262, -377, -204, -68], "900 K": [-90, -239, -252, -94]}, "c": {"300 K": [-472, -279, -119, -32], "600 K": [-462, -381, -199, -59], "900 K": [-279, -342, -247, -83]}}, "conductivity_over_relaxation_time_1e18_per_ohm_m_s": {"300 K": [0.1, 0.99, 8.5, 51], "600 K": [0.16, 0.79, 7.1, 48], "900 K": [0.84, 1.1, 6.1, 44]}, "conductivity_over_relaxation_time_by_axis_1e18_per_ohm_m_s": {"a": {"300 K": [0.098, 0.96, 8.3, 51], "600 K": [0.17, 0.77, 7.0, 49], "900 K": [0.93, 1.1, 6.1, 45]}, "c": {"300 K": [0.11, 1.0, 8.9, 50], "600 K": [0.14, 0.81, 7.4, 47], "900 K": [0.67, 1.0, 6.2, 43]}}, "undoped_seebeck_coefficient_microvolt_per_K": {"300 K": -255, "600 K": -146, "900 K": -119}, "undoped_seebeck_coefficient_with_scattering_by_density_of_states_microvolt_per_K": {"300 K": -54, "600 K": 38, "900 K": 35}, "undoped_seebeck_coefficient_by_axis_microvolt_per_K": {"a": {"300 K": -102, "600 K": -63, "900 K": -68}, "c": {"300 K": -719, "600 K": -398, "900 K": -266}}, "undoped_conductivity_over_relaxation_time_1e18_per_ohm_m_s": {"300 K": 0.00092, "600 K": 0.13, "900 K": 0.83}, "undoped_conductivity_over_relaxation_time_by_axis_1e18_per_ohm_m_s": {"a": {"300 K": 0.001, "600 K": 0.14, "900 K": 0.92}, "c": {"300 K": 0.00068, "600 K": 0.095, "900 K": 0.64}}, "undoped_carriers_of_each_sign_per_cm3": {"300 K": 5700000000000000.0, "600 K": 9.8e+17, "900 K": 7.8e+18}, "fermi_level_above_the_conduction_band_bottom_eV": {"300 K": [-0.07, -0.01, 0.08, 0.27], "600 K": [-0.19, -0.1, 0.04, 0.26], "900 K": [-0.23, -0.18, -0.02, 0.25]}, "conductivity_mass_in_electron_masses": {"300 K": [0.28, 0.29, 0.33, 0.55], "600 K": [0.36, 0.36, 0.4, 0.59], "900 K": [0.44, 0.44, 0.46, 0.64]}, "seebeck_mass_in_electron_masses": {"300 K": [0.85, 0.86, 0.97, 1.2], "600 K": [1.0, 1.0, 1.1, 1.1], "900 K": [1.1, 1.1, 1.1, 1.1]}, "highest_power_factor_over_relaxation_time_1e10_W_per_m_K2_s": {"300 K": 12, "600 K": 32, "900 K": 48}, "doping_at_that_power_factor_per_cm3": {"300 K": 1e+20, "600 K": 2e+20, "900 K": 3e+20}, "seebeck_coefficient_at_that_power_factor_microvolt_per_K": {"300 K": -120, "600 K": -146, "900 K": -161}, "gap_of_these_bands_eV": 0.41}, "structure": {"cell": {"a": 8.443, "c": 7.102}, "sites": [["Tl", "4c", 0, 0.5, 0], ["Cd", "2a", 0, 0, 0], ["Ge", "2b", 0, 0, 0.5], ["Te", "8i", 0.174, 0.174, 0.2753]], "relaxed_in": "r²SCAN+rVV10", "starting_structure": "a measured one from the Crystallography Open Database"}, "ground_state": {"method": "r²SCAN+rVV10", "program": "dft", "energy_above_hull_meV_per_atom": 0, "magnetic_order": "none"}, "notes_on_the_results": {"notes": ["The undoped crystal's own electrons and holes change the coefficient by 10 μV/K or more up to 10¹⁸ per cm³ at 600 K and up to 10¹⁹ at 900 K, and the second set's often at heavier doping and lower temperature too. Those values hang on the gap, and on giving electrons and holes the same relaxation time. r²SCAN usually makes a gap too narrow. HSE06 gives these bands a gap of 0.59 eV.", "The bands have a gap of 0.41 eV, against a gap of 0.48 eV without spin–orbit coupling.", "Within 0.3 eV of their bottom, the conduction bands have minima at a point near k = (0.5, 0.5, 0.28) (4 valleys) and at a point near k = (0, 0, 0.81) (2 valleys, 0.01 eV higher). Here k is in the reciprocal axes of the conventional cell. Valleys with a barrier of under 15 meV between them count as one.", "The undoped values hang on the gap, and the coefficient above all on the assumption that electrons and holes have the same relaxation time. At 600 and 900 K the two sets disagree even in its sign, so the bands alone don't settle it. At 300 K they hold only for a perfect crystal, since a real one's defects can outnumber so few carriers.", "The remaining notes are on the crystal's structure and ground state.", "In r²SCAN+rVV10, a gap as narrow as this crystal's is often half the real one, or less."]}, "run_times": {"this_property": ["r²SCAN single point, 2 runs (8 atoms): 12 s (32 k-points) and 21 s (192 k-points) on 4 vCPUs (AMD EPYC).", "r²SCAN single point with band energies, 3 runs (8 atoms, 5×5×5 k-mesh): from 16 s (bands at 14 k-points) to 36 s (bands at 60 k-points) on 4 vCPUs (AMD EPYC), summing to 69 s.", "r²SCAN+SOC single point with band energies, 4 runs (8 atoms, 72 k-points): from 11 s (bands at 7 k-points) to 32 s (bands at 94 k-points) on 16 vCPUs (AMD EPYC), summing to 80 s.", "BoltzTraP2, band interpolation and Boltzmann transport (8 atoms, 12 bands, 184 irreducible k-points): 12 s on 4 vCPUs (AMD EPYC).", "BoltzTraP2, band interpolation and search for valleys (8 atoms, 12 bands, 184 irreducible k-points): 8 s on 4 vCPUs (AMD EPYC).", "Together these used 29 vCPU-minutes."]}}